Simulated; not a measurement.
{"formula": "Ti2AgGa", "space_group": "P4/mmm", "property": "plasma frequency and Fermi velocity", "method": {"name": "r²SCAN", "program": "The DFT code and BoltzTraP2 26.3.1", "known_error": "In our tests on 28 metals, its plasma frequencies missed the measured ones by 13% in the median and were mostly too high, most of all in the magnets Fe and FeSn, at 1.7 and 2.6 times the measured."}, "notes": ["BoltzTraP2 interpolated the bands from 2496 irreducible k-points. The sums over the Fermi surface are at 300 K, without spin–orbit coupling, averaged over magnetic domains. The plasma frequency is Drude's, unscreened. All electrons are taken to have one mean free path λ, which isn't calculated. Correlations that make electrons heavier are left out.", "These are the figures of the magnetic order that is given, and can change much with that order.", "The remaining notes are on the crystal's structure and ground state.", "r²SCAN can give a metal moments that are too large, or that the real one lacks, and can choose the wrong order."], "caution": "The crystal's structure or ground state is in some doubt; see the notes after the results.", "structure": {"cell": {"a": 2.857, "c": 7.981}, "sites": [["Ti", "2g", 0, 0, 0.2617], ["Ag", "1c", 0.5, 0.5, 0], ["Ga", "1d", 0.5, 0.5, 0.5]], "relaxed_in": "r²SCAN", "starting_structure": "a calculated one from the Alexandria database"}, "values": {"plasma_frequency_eV": 3.41, "rms_fermi_velocity_1e5_m_per_s": 3.28, "resistivity_times_mean_free_path_1e-16_ohm_m2": 15.3, "lowest_plasma_frequency_eV": 2.8, "highest_plasma_frequency_eV": 3.67, "resistivity_times_mean_free_path_along_best_axis_1e-16_ohm_m2": 13.5, "resistivity_times_mean_free_path_along_worst_axis_1e-16_ohm_m2": 20.5}, "ground_state": {"method": "r²SCAN", "program": "dft", "energy_above_hull_meV_per_atom": 103, "magnetic_order": "antiferromagnetic"}, "notes_on_the_results": {"notes": ["The plasma frequency is 3.67 eV in the ab plane and 2.80 along c, with a root mean square of 3.41. On their own k-mesh, these sums have 0.67 states per eV and atom at the Fermi level.", "The resistivity times λ is 13.5 × 10⁻¹⁶ Ω m² in the ab plane and 20.5 along c, with a harmonic mean of 15.3.", "The remaining notes are on the crystal's structure and ground state.", "In its magnetic order, a distortion strains the crystal by up to 0.4% and shifts atoms by up to 0.02 Å, which is averaged out in the structure that is given."]}, "run_times": {"this_property": ["r²SCAN single point with band energies, 14 runs (16 atoms, 864 k-points, spin-polarised): from 76 s (bands at 500 k-points) to 5.3 min (bands at 320 k-points) on 16 vCPUs, summing to 35 min.", "BoltzTraP2, band interpolation and Boltzmann transport, 5 runs (16 atoms, 22 bands): from 9 s (66 irreducible k-points) to 68 s (2,496 irreducible k-points) on 4 vCPUs, summing to 1.8 min.", "Together these used 9.6 vCPU-hours."]}}